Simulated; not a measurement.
{"formula": "TlAgB2Cl8", "space_group": "R-3", "property": "refractive index and optical absorption", "method": {"name": "r²SCAN+rVV10 by independent particles, moved to HSE06's gap, without excitons, local fields, phonons or spin–orbit coupling", "program": "dft", "known_error": "In our tests on 54 crystals with direct gaps over 1.2 eV, it missed the refractive index measured below the gap by 3% on average, while Abbe numbers were about a quarter too high, and absorption near the edge was often only half the measured."}, "notes": ["If p, d or f levels of Tl form a band edge, spin–orbit coupling mixes them, which can brighten a weak or forbidden transition, though not one that parity forbids.", "The onsets share the error of HSE06's gap. In our tests on ten halides of Tl or Pb, HSE06 without spin–orbit coupling missed the measured gap by 0.3 eV on average, either way.", "In our tests on five halides of Tl or Pb, HSE06's gap with the coupling was 0.4 to 1.0 eV narrower than the measured one.", "Coordinates of k are in the reciprocal axes of the conventional cell.", "The remaining notes are on the crystal's structure and ground state.", "r²SCAN+rVV10 puts Cu's and Ag's filled d levels too high, so such a compound's gap is typically 1 to 2 eV too narrow, and can close.", "With spin–orbit coupling a gap in r²SCAN+rVV10 is usually too narrow, so it needn't be nearer the real one than the gap without."], "caution": "Some of these results are doubtful; see the notes after them.", "values": {"refractive_index_at_long_wavelengths": 1.86, "electronic_permittivity": 3.45, "refractive_index_at_589_nm": 1.89, "birefringence_at_long_wavelengths": 0.003, "birefringence_at_589_nm": 0.003, "abbe_number": 41, "onset_of_direct_absorption_at_1_per_μm_eV": 5.87, "onset_above_band_gap_eV": 0.3, "onset_of_direct_absorption_at_10_per_μm_eV": 6.39, "direct_absorption_at_589_nm_per_μm": 0, "efficiency_of_an_ideal_solar_cell_0.5_μm_thick_by_direct_absorption_percent": 0.0}, "structure": {"cell": {"a": 5.979, "c": 26.042}, "sites": [["Tl", "3a", 0, 0, 0], ["Ag", "3b", 0, 0, 0.5], ["B", "6c", 0, 0, 0.2527], ["Cl", "6c", 0, 0, 0.3237], ["Cl", "18f", 0.0233, 0.3056, 0.7708]], "relaxed_in": "r²SCAN+rVV10", "starting_structure": "a calculated one from the Alexandria database"}, "ground_state": {"method": "r²SCAN+rVV10", "program": "dft", "energy_above_hull_meV_per_atom": 4, "magnetic_order": "none"}, "notes_on_the_results": {"notes": ["Every transition is moved up by 1.04 eV, which makes the least direct gap 5.78 eV, as in HSE06. The band gap in HSE06 is 5.57 eV, and without phonons nothing is absorbed between the two.", "The transition across r²SCAN+rVV10's least direct gap, at the zone-boundary point k = (0, 0, 1.5), is forbidden or nearly so: its Kane energy 2|p|²/m is under 0.01 eV. The first transition at that point whose mean Kane energy is 1 eV or more lies 0.74 eV higher.", "The polarisations' onsets lie close together: their spread, from where one reaches 1 per μm to where all do, is 0.02 eV.", "Up to 13 eV, the mean ε₂, smoothed by 0.1 eV, has 5 peaks, of which the lowest in energy and the most prominent are 4.2 at 7.2 eV, 5.2 at 7.7 eV, 4.0 at 10.7 eV and 5.6 at 12.5 eV.", "Spin–orbit coupling, which is left out, narrows the least direct gap by 0.32 eV, and may move the onsets by as much."]}, "run_times": {"this_property": ["HSE06 single point with band energies (12 atoms, 25 k-points, bands at 4 k-points): 11 s on 16 vCPUs (Intel Xeon).", "r²SCAN+rVV10 single point with independent-particle optics (12 atoms, 81 k-points, 98 bands, k·p interpolation between the k-points): 42 s on 4 vCPUs (Intel Xeon).", "r²SCAN+rVV10 single point with independent-particle optics (12 atoms, 81 k-points, 1 k-point for the optics, 30 empty bands): 35 s on 4 vCPUs (Intel Xeon).", "Together these used 8.1 vCPU-minutes."]}}